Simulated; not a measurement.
{"material": "amorphous Nd₀.₇Al₀.₃O₁.₅ on 4H-SiC", "family": "amorphous insulators on GaN and silicon carbide", "design": {"channel": "4H-SiC", "host": "Nd", "guest": "Al", "share": 0.3, "nitrogen": 0}, "what": "one periodic stack of amorphous Nd₀.₇Al₀.₃O₁.₅ and 4H-SiC(0001), with two interfaces", "formula": "Al12Nd28C120H24O72Si120", "method": "Quenched from the melt with the learned potential PET-MAD, and partly relaxed in r²SCAN (our DFT code) with the channel's inner planes held. The barriers use this stack's line-up, HSE06 edges for the channel, and dielectric-dependent PBE0 edges for the vibrating glass. The channel is two mirrored halves, whose backs are capped with hydrogen and face each other across a gap.", "check_against_measurements": {"summary": "Barriers for holes were compared with 18 photoemission values from three groups, mostly of simple oxides on GaN. A change of insulator within one group's values was 0.63 eV off, against 1.03 eV for predicting no change, but among the metal oxides alone it was hardly better than predicting no change. Barriers for electrons failed the same check (1.6 eV off, no better than no change), and oxynitrides, the interface's own dipole and the other properties are unchecked.", "properties": {"barrier for holes": {"bar": "missed, with an error in a change of 0.63 eV, where 0.5 was allowed and predicting no change gives 1.03", "least_change_taken_as_resolved": "0.65 eV"}}, "failed": {"barrier for electrons": "an error in a change of 1.63 eV, against a bar of 0.50 and 1.60 for predicting no change"}}, "known_limit": "Against 12 measured cases on GaN and SiC, ten of this method's conduction edges were within about 0.8 eV, as often high as low. MgO's was about 3 eV too low, and that of an oxide of Al and Ti 1.5 eV too high. So a change in the barrier for electrons between insulators was no better than predicting none. Where our DFT code holds a lanthanide's 4f shell in the core, it uses pslibrary's PAW files with an added f projector. That projector was set by agreement with VASP, so a repeat in VASP isn't wholly independent.", "caveats": ["The learned potential treated Nd as La. DFT has Nd with its 4f shell in the core, so the edges leave out any 4f levels.", "By our own rule, a cell is partly crystallised if its cations' strongest Bragg peak is over half a perfect crystal's. Glassy ones have 0.15 to 0.4 of it, and some lie between.", "The hybrid's gaps of these glasses can miss those of real films by about 2 eV either way. Silica's is 9.9 eV against a measured 8.9 (Afanas'ev and Stesmans, 2000), and MgO's barriers on GaN are 2.3 eV for holes and 0.1 for electrons, against a measured 1.2 and 2.8 (Supardan and colleagues, 2019)."], "quench_ps": 13.8, "partly_crystallised": false, "strongest_bragg_peak_of_the_cations": 0.273, "barriers_ev": {"electrons": 0.939, "holes": 1.645}, "r2scan_gap_at_one_k_point_ev": 1.632, "largest_force_left_ev_angstrom": 0.631, "structure_from_learned_potential": {"lattice_angstrom": [[9.228, 5.328, 0.0], [-9.228, 5.328, 0.0], [0.0, 0.0, 47.245]], "sites_fractional": [["Si", 0.9953, 0.5016, 0.5798], ["Si", 0.1632, 0.8365, 0.5808], ["Si", 0.0024, 0.0062, 0.5797], ["Si", 0.1619, 0.3365, 0.5809], ["Si", 0.3336, 0.6712, 0.5831], ["Si", 0.3332, 0.1694, 0.5776], ["Si", 0.4934, 0.4982, 0.5818], ["Si", 0.6654, 0.8339, 0.58], ["Si", 0.4999, 0.0015, 0.5795], ["Si", 0.6645, 0.3332, 0.5802], ["Si", 0.831, 0.6663, 0.5802], ["Si", 0.8304, 0.1662, 0.5783], ["C", 0.1656, 0.669, 0.568], ["C", 0.3326, 0.0011, 0.5668], ["C", 0.1672, 0.1728, 0.5664], ["C", 0.3293, 0.502, 0.568], ["C", 0.4985, 0.8339, 0.5667], ["C", 0.4995, 0.3363, 0.5665], ["C", 0.6623, 0.6654, 0.5677], ["C", 0.8324, 0.0006, 0.5663], ["C", 0.6651, 0.1671, 0.566], ["C", 0.8304, 0.5007, 0.5661], ["C", 0.9976, 0.8358, 0.5667], ["C", 0.9968, 0.3339, 0.5664], ["Si", 0.1668, 0.6671, 0.5276], ["Si", 0.3332, 0.0001, 0.5267], ["Si", 0.1672, 0.1681, 0.5265], ["Si", 0.3326, 0.5006, 0.5276], ["Si", 0.4993, 0.8328, 0.527], ["Si", 0.4998, 0.334, 0.5267], ["Si", 0.6655, 0.6661, 0.5273], ["Si", 0.8329, 0.9997, 0.5266], ["Si", 0.6665, 0.1667, 0.5264], ["Si", 0.8329, 0.5003, 0.5267], ["Si", 0.9994, 0.8334, 0.527], ["Si", 0.9997, 0.3335, 0.5266], ["C", 0.1667, 0.5, 0.5135], ["C", 0.3333, 0.8333, 0.5135], ["C", 0.1667, 1.0, 0.5135], ["C", 0.3333, 0.3333, 0.5135], ["C", 0.5, 0.6667, 0.5135], ["C", 0.5, 0.1667, 0.5135], ["C", 0.6667, 0.5, 0.5135], ["C", 0.8333, 0.8333, 0.5135], ["C", 0.6667, 1.0, 0.5135], ["C", 0.8333, 0.3333, 0.5135], ["C", 0.0, 0.6667, 0.5135], ["C", 0.0, 0.1667, 0.5135], ["Si", 0.1667, 0.5, 0.4735], ["Si", 0.3333, 0.8333, 0.4735], ["Si", 0.1667, 1.0, 0.4735], ["Si", 0.3333, 0.3333, 0.4735], ["Si", 0.5, 0.6667, 0.4735], ["Si", 0.5, 0.1667, 0.4735], ["Si", 0.6667, 0.5, 0.4735], ["Si", 0.8333, 0.8333, 0.4735], ["Si", 0.6667, 1.0, 0.4735], ["Si", 0.8333, 0.3333, 0.4735], ["Si", 0.0, 0.6667, 0.4735], ["Si", 0.0, 0.1667, 0.4735], ["C", 0.1667, 0.6667, 0.4601], ["C", 0.3333, 0.0, 0.4601], ["C", 0.1667, 0.1667, 0.4601], ["C", 0.3333, 0.5, 0.4601], ["C", 0.5, 0.8333, 0.4601], ["C", 0.5, 0.3333, 0.4601], ["C", 0.6667, 0.6667, 0.4601], ["C", 0.8333, 0.0, 0.4601], ["C", 0.6667, 0.1667, 0.4601], ["C", 0.8333, 0.5, 0.4601], ["C", 0.0, 0.8333, 0.4601], ["C", 0.0, 0.3333, 0.4601], ["Si", 0.1667, 0.6667, 0.4201], ["Si", 0.3333, 0.0, 0.4201], ["Si", 0.1667, 0.1667, 0.4201], ["Si", 0.3333, 0.5, 0.4201], ["Si", 0.5, 0.8333, 0.4201], ["Si", 0.5, 0.3333, 0.4201], ["Si", 0.6667, 0.6667, 0.4201], ["Si", 0.8333, 0.0, 0.4201], ["Si", 0.6667, 0.1667, 0.4201], ["Si", 0.8333, 0.5, 0.4201], ["Si", 0.0, 0.8333, 0.4201], ["Si", 0.0, 0.3333, 0.4201], ["C", 1.0, 0.5, 0.407], ["C", 0.1667, 0.8333, 0.407], ["C", 0.0, 0.0, 0.407], ["C", 0.1667, 0.3333, 0.407], ["C", 0.3333, 0.6667, 0.407], ["C", 0.3333, 0.1667, 0.407], ["C", 0.5, 0.5, 0.407], ["C", 0.6667, 0.8333, 0.407], ["C", 0.5, 1.0, 0.407], ["C", 0.6667, 0.3333, 0.407], ["C", 0.8333, 0.6667, 0.407], ["C", 0.8333, 0.1667, 0.407], ["Si", 1.0, 0.5, 0.3669], ["Si", 0.1667, 0.8333, 0.3669], ["Si", 0.0, 0.0, 0.3669], ["Si", 0.1667, 0.3333, 0.3669], ["Si", 0.3333, 0.6667, 0.3669], ["Si", 0.3333, 0.1667, 0.3669], ["Si", 0.5, 0.5, 0.3669], ["Si", 0.6667, 0.8333, 0.3669], ["Si", 0.5, 1.0, 0.3669], ["Si", 0.6667, 0.3333, 0.3669], ["Si", 0.8333, 0.6667, 0.3669], ["Si", 0.8333, 0.1667, 0.3669], ["C", 0.1667, 0.6667, 0.3535], ["C", 0.3333, 0.0, 0.3535], ["C", 0.1667, 0.1667, 0.3535], ["C", 0.3333, 0.5, 0.3535], ["C", 0.5, 0.8333, 0.3535], ["C", 0.5, 0.3333, 0.3535], ["C", 0.6667, 0.6667, 0.3535], ["C", 0.8333, 0.0, 0.3535], ["C", 0.6667, 0.1667, 0.3535], ["C", 0.8333, 0.5, 0.3535], ["C", 0.0, 0.8333, 0.3535], ["C", 0.0, 0.3333, 0.3535], ["H", 0.1667, 0.6667, 0.3309], ["H", 0.3333, 0.0, 0.3309], ["H", 0.1667, 0.1667, 0.3309], ["H", 0.3333, 0.5, 0.3309], ["H", 0.5, 0.8333, 0.3309], ["H", 0.5, 0.3333, 0.3309], ["H", 0.6667, 0.6667, 0.3309], ["H", 0.8333, 0.0, 0.3309], ["H", 0.6667, 0.1667, 0.3309], ["H", 0.8333, 0.5, 0.3309], ["H", 0.0, 0.8333, 0.3309], ["H", 0.0, 0.3333, 0.3309], ["Si", 0.9994, 0.4958, 0.0], ["Si", 0.1731, 0.8357, 0.9999], ["Si", 0.0022, 0.9995, 0.9987], ["Si", 0.1669, 0.3304, 0.9967], ["Si", 0.3296, 0.6645, 0.9986], ["Si", 0.3381, 0.1652, 0.9996], ["Si", 0.4993, 0.4955, 0.9984], ["Si", 0.6602, 0.8263, 0.9994], ["Si", 0.4996, 0.9975, 0.0064], ["Si", 0.6674, 0.3266, 0.9998], ["Si", 0.8324, 0.6634, 0.9982], ["Si", 0.8282, 0.1561, 0.0008], ["C", 0.1655, 0.6647, 0.0132], ["C", 0.3334, 0.0, 0.0151], ["C", 0.1695, 0.1665, 0.0121], ["C", 0.3323, 0.4977, 0.0116], ["C", 0.4967, 0.8276, 0.0141], ["C", 0.5026, 0.3319, 0.0129], ["C", 0.6655, 0.6626, 0.0124], ["C", 0.8311, 0.992, 0.0131], ["C", 0.6682, 0.1647, 0.0152], ["C", 0.8323, 0.4969, 0.0126], ["C", 0.0011, 0.8312, 0.012], ["C", 0.9989, 0.3273, 0.0123], ["Si", 0.1664, 0.6662, 0.0531], ["Si", 0.333, 0.0001, 0.0544], ["Si", 0.1672, 0.1672, 0.0525], ["Si", 0.3328, 0.4992, 0.0523], ["Si", 0.4993, 0.832, 0.0539], ["Si", 0.5005, 0.3336, 0.053], ["Si", 0.6666, 0.6659, 0.0527], ["Si", 0.8332, 0.9983, 0.053], ["Si", 0.6671, 0.1668, 0.0544], ["Si", 0.833, 0.4998, 0.0529], ["Si", 0.9999, 0.8328, 0.0525], ["Si", 0.0004, 0.3323, 0.0527], ["C", 0.1667, 0.5, 0.0665], ["C", 0.3333, 0.8333, 0.0665], ["C", 0.1667, 1.0, 0.0665], ["C", 0.3333, 0.3333, 0.0665], ["C", 0.5, 0.6667, 0.0665], ["C", 0.5, 0.1667, 0.0665], ["C", 0.6667, 0.5, 0.0665], ["C", 0.8333, 0.8333, 0.0665], ["C", 0.6667, 1.0, 0.0665], ["C", 0.8333, 0.3333, 0.0665], ["C", 0.0, 0.6667, 0.0665], ["C", 0.0, 0.1667, 0.0665], ["Si", 0.1667, 0.5, 0.1066], ["Si", 0.3333, 0.8333, 0.1066], ["Si", 0.1667, 1.0, 0.1066], ["Si", 0.3333, 0.3333, 0.1066], ["Si", 0.5, 0.6667, 0.1066], ["Si", 0.5, 0.1667, 0.1066], ["Si", 0.6667, 0.5, 0.1066], ["Si", 0.8333, 0.8333, 0.1066], ["Si", 0.6667, 1.0, 0.1066], ["Si", 0.8333, 0.3333, 0.1066], ["Si", 0.0, 0.6667, 0.1066], ["Si", 0.0, 0.1667, 0.1066], ["C", 0.1667, 0.6667, 0.1199], ["C", 0.3333, 0.0, 0.1199], ["C", 0.1667, 0.1667, 0.1199], ["C", 0.3333, 0.5, 0.1199], ["C", 0.5, 0.8333, 0.1199], ["C", 0.5, 0.3333, 0.1199], ["C", 0.6667, 0.6667, 0.1199], ["C", 0.8333, 0.0, 0.1199], ["C", 0.6667, 0.1667, 0.1199], ["C", 0.8333, 0.5, 0.1199], ["C", 0.0, 0.8333, 0.1199], ["C", 0.0, 0.3333, 0.1199], ["Si", 0.1667, 0.6667, 0.1599], ["Si", 0.3333, 0.0, 0.1599], ["Si", 0.1667, 0.1667, 0.1599], ["Si", 0.3333, 0.5, 0.1599], ["Si", 0.5, 0.8333, 0.1599], ["Si", 0.5, 0.3333, 0.1599], ["Si", 0.6667, 0.6667, 0.1599], ["Si", 0.8333, 0.0, 0.1599], ["Si", 0.6667, 0.1667, 0.1599], ["Si", 0.8333, 0.5, 0.1599], ["Si", 0.0, 0.8333, 0.1599], ["Si", 0.0, 0.3333, 0.1599], ["C", 1.0, 0.5, 0.1731], ["C", 0.1667, 0.8333, 0.1731], ["C", 0.0, 0.0, 0.1731], ["C", 0.1667, 0.3333, 0.1731], ["C", 0.3333, 0.6667, 0.1731], ["C", 0.3333, 0.1667, 0.1731], ["C", 0.5, 0.5, 0.1731], ["C", 0.6667, 0.8333, 0.1731], ["C", 0.5, 1.0, 0.1731], ["C", 0.6667, 0.3333, 0.1731], ["C", 0.8333, 0.6667, 0.1731], ["C", 0.8333, 0.1667, 0.1731], ["Si", 1.0, 0.5, 0.2132], ["Si", 0.1667, 0.8333, 0.2132], ["Si", 0.0, 0.0, 0.2132], ["Si", 0.1667, 0.3333, 0.2132], ["Si", 0.3333, 0.6667, 0.2132], ["Si", 0.3333, 0.1667, 0.2132], ["Si", 0.5, 0.5, 0.2132], ["Si", 0.6667, 0.8333, 0.2132], ["Si", 0.5, 1.0, 0.2132], ["Si", 0.6667, 0.3333, 0.2132], ["Si", 0.8333, 0.6667, 0.2132], ["Si", 0.8333, 0.1667, 0.2132], ["C", 0.1667, 0.6667, 0.2265], ["C", 0.3333, 0.0, 0.2265], ["C", 0.1667, 0.1667, 0.2265], ["C", 0.3333, 0.5, 0.2265], ["C", 0.5, 0.8333, 0.2265], ["C", 0.5, 0.3333, 0.2265], ["C", 0.6667, 0.6667, 0.2265], ["C", 0.8333, 0.0, 0.2265], ["C", 0.6667, 0.1667, 0.2265], ["C", 0.8333, 0.5, 0.2265], ["C", 0.0, 0.8333, 0.2265], ["C", 0.0, 0.3333, 0.2265], ["H", 0.1667, 0.6667, 0.2492], ["H", 0.3333, 0.0, 0.2492], ["H", 0.1667, 0.1667, 0.2492], ["H", 0.3333, 0.5, 0.2492], ["H", 0.5, 0.8333, 0.2492], ["H", 0.5, 0.3333, 0.2492], ["H", 0.6667, 0.6667, 0.2492], ["H", 0.8333, 0.0, 0.2492], ["H", 0.6667, 0.1667, 0.2492], ["H", 0.8333, 0.5, 0.2492], ["H", 0.0, 0.8333, 0.2492], ["H", 0.0, 0.3333, 0.2492], ["Nd", 0.6363, 0.4321, 0.9296], ["Nd", 0.7147, 0.6645, 0.8627], ["O", 0.6588, 0.3259, 0.6138], ["O", 0.6291, 0.9638, 0.6649], ["Nd", 0.9557, 0.4681, 0.8616], ["O", 0.4763, 0.4867, 0.616], ["O", 0.9966, 0.5766, 0.8177], ["O", 0.2226, 0.0663, 0.8767], ["Nd", 0.5146, 0.0397, 0.9435], ["Nd", 0.3163, 0.8613, 0.6521], ["Nd", 0.9742, 0.063, 0.8626], ["O", 0.1274, 0.3236, 0.7837], ["Nd", 0.0874, 0.5689, 0.6993], ["Al", 0.2988, 0.7382, 0.8748], ["Nd", 0.7867, 0.8652, 0.7719], ["O", 0.0057, 0.0082, 0.9644], ["O", 0.9736, 0.8265, 0.8551], ["O", 0.3852, 0.3877, 0.8979], ["Nd", 0.9749, 0.8621, 0.6466], ["O", 0.2143, 0.7966, 0.725], ["O", 0.749, 0.7048, 0.6676], ["O", 0.6346, 0.8152, 0.9652], ["O", 0.7057, 0.0665, 0.9146], ["O", 0.4515, 0.8246, 0.8978], ["Al", 0.7773, 0.4327, 0.7352], ["O", 0.3017, 0.8053, 0.7817], ["O", 0.1509, 0.7538, 0.8885], ["O", 0.2178, 0.5479, 0.8786], ["O", 0.0138, 0.8859, 0.9137], ["O", 0.6657, 0.3013, 0.9655], ["O", 0.8305, 0.6593, 0.9634], ["O", 0.8505, 0.042, 0.8048], ["Nd", 0.4787, 0.1894, 0.8624], ["O", 0.9806, 0.481, 0.614], ["O", 0.6318, 0.4258, 0.7548], ["O", 0.5277, 0.3757, 0.666], ["O", 0.8265, 0.1625, 0.6145], ["O", 0.4983, 0.4877, 0.9637], ["O", 0.874, 0.4626, 0.909], ["Nd", 0.1166, 0.9863, 0.7124], ["O", 0.6603, 0.1899, 0.7855], ["Nd", 0.4866, 0.3581, 0.7119], ["Al", 0.6154, 0.1279, 0.7501], ["Al", 0.1967, 0.3574, 0.7192], ["O", 0.7927, 0.5385, 0.7055], ["O", 0.2909, 0.3859, 0.686], ["O", 0.1451, 0.9475, 0.7692], ["Nd", 0.8326, 0.1282, 0.6964], ["O", 0.5144, 0.0037, 0.6142], ["O", 0.347, 0.6852, 0.6173], ["Nd", 0.217, 0.1607, 0.9284], ["Nd", 0.8118, 0.8979, 0.9319], ["O", 0.7058, 0.425, 0.8517], ["O", 0.0184, 0.3147, 0.7171], ["Nd", 0.7703, 0.478, 0.65], ["O", 0.6024, 0.0624, 0.8567], ["O", 0.2601, 0.5303, 0.7364], ["O", 0.9282, 0.5029, 0.7567], ["Nd", 0.529, 0.9598, 0.8106], ["Nd", 0.7362, 0.4403, 0.7992], ["Al", 0.6662, 0.0021, 0.6297], ["Nd", 0.1519, 0.8572, 0.8177], ["O", 0.1644, 0.3284, 0.9617], ["O", 0.4554, 0.4156, 0.8087], ["O", 0.5359, 0.7261, 0.7819], ["O", 0.3197, 0.808, 0.8409], ["O", 0.6567, 0.9854, 0.7431], ["O", 0.8325, 0.6625, 0.6143], ["Nd", 0.4187, 0.5964, 0.929], ["O", 0.4961, 0.6291, 0.8423], ["O", 0.3818, 0.0772, 0.8175], ["O", 0.2022, 0.8546, 0.966], ["O", 0.356, 0.1581, 0.9656], ["O", 0.5683, 0.6223, 0.7117], ["O", 0.1363, 0.3318, 0.616], ["Nd", 0.2932, 0.4087, 0.8552], ["O", 0.7993, 0.1317, 0.967], ["O", 0.0148, 0.2954, 0.8411], ["O", 0.0195, 0.03, 0.6133], ["Al", 0.6233, 0.9633, 0.884], ["O", 0.341, 0.6952, 0.6817], ["Nd", 0.1331, 0.5387, 0.7783], ["O", 0.2451, 0.2317, 0.7337], ["Al", 0.2741, 0.9034, 0.7553], ["O", 0.7406, 0.8967, 0.8753], ["O", 0.3305, 0.6746, 0.9643], ["O", 0.0295, 0.1803, 0.9051], ["Al", 0.0162, 0.203, 0.8089], ["O", 0.9217, 0.3417, 0.6639], ["Al", 0.9781, 0.3314, 0.6301], ["Nd", 0.4547, 0.7513, 0.7273], ["O", 0.0604, 0.7143, 0.6685], ["O", 0.6584, 0.6527, 0.9114], ["Al", 0.5411, 0.6065, 0.8069], ["O", 0.0017, 0.0554, 0.6808], ["O", 0.26, 0.0432, 0.6701], ["O", 0.7322, 0.6708, 0.8071], ["O", 0.1352, 0.1402, 0.8221], ["Al", 0.1006, 0.884, 0.883], ["Nd", 0.0353, 0.6874, 0.9364], ["Nd", 0.2878, 0.2481, 0.6469], ["O", 0.0005, 0.4939, 0.9656], ["Al", 0.7536, 0.6848, 0.7045], ["O", 0.4918, 0.1846, 0.9123], ["Nd", 0.5055, 0.6438, 0.6544], ["Nd", 0.9346, 0.2941, 0.9337], ["O", 0.4269, 0.071, 0.7467], ["Nd", 0.3044, 0.21, 0.7835], ["O", 0.7054, 0.2547, 0.7224], ["O", 0.1664, 0.8508, 0.6147], ["O", 0.671, 0.8504, 0.6148], ["O", 0.866, 0.8323, 0.7263]]}, "structure_after_r2scan": {"lattice_angstrom": [[9.228, 5.328, 0.0], [-9.228, 5.328, 0.0], [0.0, 0.0, 47.245]], "sites_fractional": [["Si", 0.9963, 0.5026, 0.5802], ["Si", 0.1629, 0.8364, 0.5811], ["Si", 0.0013, 0.0045, 0.5802], ["Si", 0.1635, 0.3392, 0.5817], ["Si", 0.3349, 0.6735, 0.5836], ["Si", 0.334, 0.1692, 0.5722], ["Si", 0.4946, 0.5019, 0.5831], ["Si", 0.6664, 0.836, 0.5801], ["Si", 0.5024, 0.0029, 0.58], ["Si", 0.6676, 0.3352, 0.5813], ["Si", 0.8335, 0.6685, 0.5811], ["Si", 0.8322, 0.1678, 0.5786], ["C", 0.1665, 0.67, 0.5684], ["C", 0.334, 0.0012, 0.5669], ["C", 0.1678, 0.1733, 0.567], ["C", 0.3308, 0.5037, 0.5686], ["C", 0.4994, 0.8355, 0.5669], ["C", 0.5007, 0.338, 0.5675], ["C", 0.6638, 0.6667, 0.5684], ["C", 0.8336, 0.002, 0.5665], ["C", 0.6664, 0.1689, 0.5665], ["C", 0.8315, 0.5021, 0.5666], ["C", 0.9988, 0.8365, 0.5668], ["C", 0.9985, 0.3351, 0.5667], ["Si", 0.1665, 0.6669, 0.5278], ["Si", 0.3336, 0.9993, 0.5261], ["Si", 0.1666, 0.1683, 0.5261], ["Si", 0.3328, 0.5014, 0.528], ["Si", 0.4998, 0.8331, 0.5272], ["Si", 0.5008, 0.3351, 0.5264], ["Si", 0.6656, 0.6666, 0.5278], ["Si", 0.8328, 0.9995, 0.5268], ["Si", 0.6672, 0.167, 0.5268], ["Si", 0.8333, 0.5004, 0.5271], ["Si", 0.999, 0.8329, 0.5272], ["Si", 1.0, 0.334, 0.5269], ["C", 0.1667, 0.5, 0.5135], ["C", 0.3333, 0.8333, 0.5135], ["C", 0.1667, 1.0, 0.5135], ["C", 0.3333, 0.3333, 0.5135], ["C", 0.5, 0.6667, 0.5135], ["C", 0.5, 0.1667, 0.5135], ["C", 0.6667, 0.5, 0.5135], ["C", 0.8333, 0.8333, 0.5135], ["C", 0.6667, 1.0, 0.5135], ["C", 0.8333, 0.3333, 0.5135], ["C", 0.0, 0.6667, 0.5135], ["C", 0.0, 0.1667, 0.5135], ["Si", 0.1667, 0.5, 0.4735], ["Si", 0.3333, 0.8333, 0.4735], ["Si", 0.1667, 1.0, 0.4735], ["Si", 0.3333, 0.3333, 0.4735], ["Si", 0.5, 0.6667, 0.4735], ["Si", 0.5, 0.1667, 0.4735], ["Si", 0.6667, 0.5, 0.4735], ["Si", 0.8333, 0.8333, 0.4735], ["Si", 0.6667, 1.0, 0.4735], ["Si", 0.8333, 0.3333, 0.4735], ["Si", 0.0, 0.6667, 0.4735], ["Si", 0.0, 0.1667, 0.4735], ["C", 0.1667, 0.6667, 0.4601], ["C", 0.3333, 0.0, 0.4601], ["C", 0.1667, 0.1667, 0.4601], ["C", 0.3333, 0.5, 0.4601], ["C", 0.5, 0.8333, 0.4601], ["C", 0.5, 0.3333, 0.4601], ["C", 0.6667, 0.6667, 0.4601], ["C", 0.8333, 0.0, 0.4601], ["C", 0.6667, 0.1667, 0.4601], ["C", 0.8333, 0.5, 0.4601], ["C", 0.0, 0.8333, 0.4601], ["C", 0.0, 0.3333, 0.4601], ["Si", 0.1667, 0.6667, 0.4201], ["Si", 0.3333, 0.0, 0.4201], ["Si", 0.1667, 0.1667, 0.4201], ["Si", 0.3333, 0.5, 0.4201], ["Si", 0.5, 0.8333, 0.4201], ["Si", 0.5, 0.3333, 0.4201], ["Si", 0.6667, 0.6667, 0.4201], ["Si", 0.8333, 0.0, 0.4201], ["Si", 0.6667, 0.1667, 0.4201], ["Si", 0.8333, 0.5, 0.4201], ["Si", 0.0, 0.8333, 0.4201], ["Si", 0.0, 0.3333, 0.4201], ["C", 1.0, 0.5, 0.407], ["C", 0.1667, 0.8333, 0.407], ["C", 0.0, 0.0, 0.407], ["C", 0.1667, 0.3333, 0.407], ["C", 0.3333, 0.6667, 0.407], ["C", 0.3333, 0.1667, 0.407], ["C", 0.5, 0.5, 0.407], ["C", 0.6667, 0.8333, 0.407], ["C", 0.5, 1.0, 0.407], ["C", 0.6667, 0.3333, 0.407], ["C", 0.8333, 0.6667, 0.407], ["C", 0.8333, 0.1667, 0.407], ["Si", 1.0, 0.5, 0.3669], ["Si", 0.1667, 0.8333, 0.3669], ["Si", 0.0, 0.0, 0.3669], ["Si", 0.1667, 0.3333, 0.3669], ["Si", 0.3333, 0.6667, 0.3669], ["Si", 0.3333, 0.1667, 0.3669], ["Si", 0.5, 0.5, 0.3669], ["Si", 0.6667, 0.8333, 0.3669], ["Si", 0.5, 1.0, 0.3669], ["Si", 0.6667, 0.3333, 0.3669], ["Si", 0.8333, 0.6667, 0.3669], ["Si", 0.8333, 0.1667, 0.3669], ["C", 0.1667, 0.6667, 0.3535], ["C", 0.3333, 0.0, 0.3535], ["C", 0.1667, 0.1667, 0.3535], ["C", 0.3333, 0.5, 0.3535], ["C", 0.5, 0.8333, 0.3535], ["C", 0.5, 0.3333, 0.3535], ["C", 0.6667, 0.6667, 0.3535], ["C", 0.8333, 0.0, 0.3535], ["C", 0.6667, 0.1667, 0.3535], ["C", 0.8333, 0.5, 0.3535], ["C", 0.0, 0.8333, 0.3535], ["C", 0.0, 0.3333, 0.3535], ["H", 0.1667, 0.6667, 0.3309], ["H", 0.3333, 0.0, 0.3309], ["H", 0.1667, 0.1667, 0.3309], ["H", 0.3333, 0.5, 0.3309], ["H", 0.5, 0.8333, 0.3309], ["H", 0.5, 0.3333, 0.3309], ["H", 0.6667, 0.6667, 0.3309], ["H", 0.8333, 0.0, 0.3309], ["H", 0.6667, 0.1667, 0.3309], ["H", 0.8333, 0.5, 0.3309], ["H", 0.0, 0.8333, 0.3309], ["H", 0.0, 0.3333, 0.3309], ["Si", 0.9995, 0.4971, 0.9997], ["Si", 0.1713, 0.8333, 0.9999], ["Si", 0.0018, 0.9992, 0.998], ["Si", 0.1641, 0.3302, 0.997], ["Si", 0.3278, 0.663, 0.9983], ["Si", 0.3362, 0.166, 0.9996], ["Si", 0.4992, 0.4959, 0.9979], ["Si", 0.6638, 0.8271, 0.9985], ["Si", 0.4982, 0.9949, 0.0105], ["Si", 0.6664, 0.3303, 0.0], ["Si", 0.8327, 0.6627, 0.9981], ["Si", 0.8287, 0.1571, 0.0], ["C", 0.1654, 0.6642, 0.0134], ["C", 0.3333, 0.9996, 0.0148], ["C", 0.1681, 0.166, 0.012], ["C", 0.3319, 0.4973, 0.0114], ["C", 0.498, 0.8275, 0.0133], ["C", 0.5011, 0.3322, 0.013], ["C", 0.6658, 0.6628, 0.0121], ["C", 0.8316, 0.9936, 0.0127], ["C", 0.6661, 0.164, 0.0143], ["C", 0.8324, 0.4969, 0.0128], ["C", 0.0007, 0.8313, 0.0118], ["C", 0.9971, 0.328, 0.0122], ["Si", 0.1657, 0.6653, 0.0529], ["Si", 0.3323, 0.0001, 0.0547], ["Si", 0.167, 0.1673, 0.0523], ["Si", 0.3323, 0.4987, 0.052], ["Si", 0.4995, 0.831, 0.0541], ["Si", 0.5002, 0.3342, 0.0528], ["Si", 0.6671, 0.666, 0.0523], ["Si", 0.8338, 0.9984, 0.0526], ["Si", 0.6674, 0.1674, 0.0546], ["Si", 0.833, 0.5001, 0.0528], ["Si", 0.9994, 0.8323, 0.0522], ["Si", 0.0002, 0.3322, 0.0525], ["C", 0.1667, 0.5, 0.0665], ["C", 0.3333, 0.8333, 0.0665], ["C", 0.1667, 1.0, 0.0665], ["C", 0.3333, 0.3333, 0.0665], ["C", 0.5, 0.6667, 0.0665], ["C", 0.5, 0.1667, 0.0665], ["C", 0.6667, 0.5, 0.0665], ["C", 0.8333, 0.8333, 0.0665], ["C", 0.6667, 1.0, 0.0665], ["C", 0.8333, 0.3333, 0.0665], ["C", 0.0, 0.6667, 0.0665], ["C", 0.0, 0.1667, 0.0665], ["Si", 0.1667, 0.5, 0.1066], ["Si", 0.3333, 0.8333, 0.1066], ["Si", 0.1667, 1.0, 0.1066], ["Si", 0.3333, 0.3333, 0.1066], ["Si", 0.5, 0.6667, 0.1066], ["Si", 0.5, 0.1667, 0.1066], ["Si", 0.6667, 0.5, 0.1066], ["Si", 0.8333, 0.8333, 0.1066], ["Si", 0.6667, 1.0, 0.1066], ["Si", 0.8333, 0.3333, 0.1066], ["Si", 0.0, 0.6667, 0.1066], ["Si", 0.0, 0.1667, 0.1066], ["C", 0.1667, 0.6667, 0.1199], ["C", 0.3333, 0.0, 0.1199], ["C", 0.1667, 0.1667, 0.1199], ["C", 0.3333, 0.5, 0.1199], ["C", 0.5, 0.8333, 0.1199], ["C", 0.5, 0.3333, 0.1199], ["C", 0.6667, 0.6667, 0.1199], ["C", 0.8333, 0.0, 0.1199], ["C", 0.6667, 0.1667, 0.1199], ["C", 0.8333, 0.5, 0.1199], ["C", 0.0, 0.8333, 0.1199], ["C", 0.0, 0.3333, 0.1199], ["Si", 0.1667, 0.6667, 0.1599], ["Si", 0.3333, 0.0, 0.1599], ["Si", 0.1667, 0.1667, 0.1599], ["Si", 0.3333, 0.5, 0.1599], ["Si", 0.5, 0.8333, 0.1599], ["Si", 0.5, 0.3333, 0.1599], ["Si", 0.6667, 0.6667, 0.1599], ["Si", 0.8333, 0.0, 0.1599], ["Si", 0.6667, 0.1667, 0.1599], ["Si", 0.8333, 0.5, 0.1599], ["Si", 0.0, 0.8333, 0.1599], ["Si", 0.0, 0.3333, 0.1599], ["C", 1.0, 0.5, 0.1731], ["C", 0.1667, 0.8333, 0.1731], ["C", 0.0, 0.0, 0.1731], ["C", 0.1667, 0.3333, 0.1731], ["C", 0.3333, 0.6667, 0.1731], ["C", 0.3333, 0.1667, 0.1731], ["C", 0.5, 0.5, 0.1731], ["C", 0.6667, 0.8333, 0.1731], ["C", 0.5, 1.0, 0.1731], ["C", 0.6667, 0.3333, 0.1731], ["C", 0.8333, 0.6667, 0.1731], ["C", 0.8333, 0.1667, 0.1731], ["Si", 1.0, 0.5, 0.2132], ["Si", 0.1667, 0.8333, 0.2132], ["Si", 0.0, 0.0, 0.2132], ["Si", 0.1667, 0.3333, 0.2132], ["Si", 0.3333, 0.6667, 0.2132], ["Si", 0.3333, 0.1667, 0.2132], ["Si", 0.5, 0.5, 0.2132], ["Si", 0.6667, 0.8333, 0.2132], ["Si", 0.5, 1.0, 0.2132], ["Si", 0.6667, 0.3333, 0.2132], ["Si", 0.8333, 0.6667, 0.2132], ["Si", 0.8333, 0.1667, 0.2132], ["C", 0.1667, 0.6667, 0.2265], ["C", 0.3333, 0.0, 0.2265], ["C", 0.1667, 0.1667, 0.2265], ["C", 0.3333, 0.5, 0.2265], ["C", 0.5, 0.8333, 0.2265], ["C", 0.5, 0.3333, 0.2265], ["C", 0.6667, 0.6667, 0.2265], ["C", 0.8333, 0.0, 0.2265], ["C", 0.6667, 0.1667, 0.2265], ["C", 0.8333, 0.5, 0.2265], ["C", 0.0, 0.8333, 0.2265], ["C", 0.0, 0.3333, 0.2265], ["H", 0.1667, 0.6667, 0.2492], ["H", 0.3333, 0.0, 0.2492], ["H", 0.1667, 0.1667, 0.2492], ["H", 0.3333, 0.5, 0.2492], ["H", 0.5, 0.8333, 0.2492], ["H", 0.5, 0.3333, 0.2492], ["H", 0.6667, 0.6667, 0.2492], ["H", 0.8333, 0.0, 0.2492], ["H", 0.6667, 0.1667, 0.2492], ["H", 0.8333, 0.5, 0.2492], ["H", 0.0, 0.8333, 0.2492], ["H", 0.0, 0.3333, 0.2492], ["Nd", 0.6575, 0.456, 0.9294], ["Nd", 0.7222, 0.6832, 0.8608], ["O", 0.6605, 0.3306, 0.6149], ["O", 0.6365, 0.9637, 0.665], ["Nd", 0.9241, 0.4463, 0.8588], ["O", 0.4783, 0.4906, 0.6174], ["O", 0.9664, 0.5588, 0.8136], ["O", 0.22, 0.0843, 0.8815], ["Nd", 0.521, 0.0774, 0.9444], ["Nd", 0.312, 0.8614, 0.6522], ["Nd", 0.9901, 0.0692, 0.864], ["O", 0.1212, 0.3235, 0.7847], ["Nd", 0.1039, 0.5702, 0.6982], ["Al", 0.2861, 0.7449, 0.8737], ["Nd", 0.7959, 0.8762, 0.7706], ["O", 0.0045, 0.009, 0.9638], ["O", 0.9932, 0.8341, 0.855], ["O", 0.3454, 0.4082, 0.9027], ["Nd", 0.9916, 0.8734, 0.6473], ["O", 0.2338, 0.8175, 0.7219], ["O", 0.7625, 0.719, 0.6668], ["O", 0.6429, 0.8157, 0.9643], ["O", 0.6764, 0.0498, 0.9144], ["O", 0.4512, 0.7879, 0.8908], ["Al", 0.7906, 0.4353, 0.7312], ["O", 0.2654, 0.777, 0.7824], ["O", 0.198, 0.8041, 0.8971], ["O", 0.1716, 0.5547, 0.8719], ["O", 0.9924, 0.8686, 0.9121], ["O", 0.6648, 0.3083, 0.9656], ["O", 0.8326, 0.6534, 0.9633], ["O", 0.9116, 0.0312, 0.8067], ["Nd", 0.4666, 0.185, 0.8627], ["O", 0.9818, 0.4817, 0.6144], ["O", 0.6553, 0.4286, 0.753], ["O", 0.5314, 0.3712, 0.6679], ["O", 0.8289, 0.1661, 0.615], ["O", 0.501, 0.4879, 0.9631], ["O", 0.8786, 0.467, 0.9089], ["Nd", 0.1305, 0.9982, 0.7136], ["O", 0.6899, 0.1949, 0.787], ["Nd", 0.5049, 0.4056, 0.7134], ["Al", 0.6506, 0.1288, 0.7516], ["Al", 0.2077, 0.3633, 0.721], ["O", 0.7756, 0.5351, 0.7028], ["O", 0.2968, 0.3934, 0.6873], ["O", 0.1612, 0.9612, 0.7678], ["Nd", 0.8435, 0.1335, 0.6964], ["O", 0.514, 0.006, 0.6148], ["O", 0.35, 0.6906, 0.6179], ["Nd", 0.22, 0.1882, 0.9297], ["Nd", 0.8197, 0.9183, 0.9301], ["O", 0.6771, 0.4205, 0.8523], ["O", 0.0303, 0.3161, 0.7187], ["Nd", 0.7778, 0.4911, 0.6504], ["O", 0.5772, 0.0502, 0.8561], ["O", 0.2754, 0.5414, 0.7366], ["O", 0.9686, 0.5308, 0.742], ["Nd", 0.4937, 0.9638, 0.8088], ["Nd", 0.7016, 0.4258, 0.7994], ["Al", 0.6687, 0.0087, 0.63], ["Nd", 0.1099, 0.8194, 0.8138], ["O", 0.1541, 0.3263, 0.9622], ["O", 0.4763, 0.4318, 0.7974], ["O", 0.5475, 0.753, 0.782], ["O", 0.2872, 0.8202, 0.8409], ["O", 0.7018, 0.9963, 0.7407], ["O", 0.8417, 0.6706, 0.6152], ["Nd", 0.4447, 0.6233, 0.9301], ["O", 0.4981, 0.6196, 0.8398], ["O", 0.3814, 0.0975, 0.816], ["O", 0.2032, 0.8535, 0.9663], ["O", 0.3504, 0.1558, 0.9657], ["O", 0.5878, 0.656, 0.712], ["O", 0.1399, 0.3329, 0.6169], ["Nd", 0.2875, 0.4358, 0.8581], ["O", 0.7981, 0.1382, 0.966], ["O", 0.9746, 0.2754, 0.8434], ["O", 0.0195, 0.0303, 0.6136], ["Al", 0.6142, 0.9539, 0.8821], ["O", 0.3556, 0.7068, 0.6815], ["Nd", 0.1154, 0.5255, 0.774], ["O", 0.2662, 0.2437, 0.7351], ["Al", 0.275, 0.8954, 0.7554], ["O", 0.7502, 0.9097, 0.8735], ["O", 0.3309, 0.6745, 0.9643], ["O", 0.0037, 0.1612, 0.9087], ["Al", 0.0236, 0.216, 0.8124], ["O", 0.929, 0.3463, 0.6648], ["Al", 0.9813, 0.3343, 0.6307], ["Nd", 0.4611, 0.7734, 0.7274], ["O", 0.0607, 0.7072, 0.667], ["O", 0.6646, 0.6597, 0.9095], ["Al", 0.5492, 0.6181, 0.8039], ["O", 0.0008, 0.0501, 0.6824], ["O", 0.2501, 0.038, 0.668], ["O", 0.7409, 0.6802, 0.806], ["O", 0.178, 0.2166, 0.8305], ["Al", 0.1125, 0.8955, 0.8848], ["Nd", 0.0383, 0.696, 0.9363], ["Nd", 0.3045, 0.2661, 0.65], ["O", 0.0023, 0.4992, 0.9653], ["Al", 0.7702, 0.7028, 0.7038], ["O", 0.5016, 0.2163, 0.9125], ["Nd", 0.5241, 0.6755, 0.6534], ["Nd", 0.9374, 0.3048, 0.9343], ["O", 0.459, 0.0241, 0.7536], ["Nd", 0.2849, 0.213, 0.7866], ["O", 0.7225, 0.2513, 0.723], ["O", 0.172, 0.8583, 0.6147], ["O", 0.67, 0.8548, 0.6149], ["O", 0.8896, 0.8335, 0.7277]]}, "definitions": "The barrier for holes is the channel's valence edge less the insulator's, and that for electrons is the insulator's conduction edge less the channel's. By our own rule, the glass's valence edge passes over one filled level for every 20 anions, which in oxides usually puts it 0.2 to 0.7 eV under the highest, and with nitrogen can put it further. Its conduction edge passes over up to as many empty levels that are spread over fewer than ten atoms.", "run_times": ["r²SCAN and HSE06 on the channel's crystal in our DFT code (8 atoms): 8 s on 16 vCPUs (Intel Xeon).", "melt, quench and vibrations of the glass with PET-MAD, 6 runs (100 atoms): 1,075 to 3,062 s each on 4 vCPUs (AMD EPYC, Intel Xeon).", "r²SCAN relaxation of the glass in our DFT code, 6 runs (100 atoms): 158 to 390 s each on 16 vCPUs (AMD EPYC, Intel Xeon).", "levels of the glass in our DFT code, once with HSE06 and twice with dielectric-dependent PBE0, 6 runs (100 atoms): 225 to 413 s each on 16 vCPUs (AMD EPYC, Intel Xeon).", "melt and quench of the insulator on the channel with PET-MAD, 10 runs (280 atoms): 734 to 1,767 s each on 16 vCPUs (AMD EPYC, Intel Xeon).", "r²SCAN relaxation of the stack in our DFT code, 10 runs (376 atoms): 254 to 969 s each on 16 vCPUs (AMD EPYC, Intel Xeon)."]}